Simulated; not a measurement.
{"title": "P₂(g) → P₂*, on AlSb(110)", "sort": "adsorption of a growth species", "process": "epitaxy on AlSb from the vapour, or its doping, pretreatment or contamination", "equation": "P₂(g) → P₂*", "surface": "AlSb(110): unreconstructed, and the face of cleavage rather than the usual one of growth. It is clean. In the equation, * marks a group on the surface.", "molecules": ["diphosphorus"], "series": [{"series": "adsorption of a growth species, as the crystal changes (reaction: P₂(g) → P₂*; face: (110); cover: none)", "what_changes": "the crystal", "here": "AlSb"}, {"series": "adsorption of a growth species, as the reaction changes (crystal: AlSb; face: (110); cover: none)", "what_changes": "the reaction", "here": "P₂(g) → P₂*"}], "method": {"slab": "The slab has 5 atomic layers, and was built at the bulk's r²SCAN+rVV10 lattice constants. Its lowest layer is held, as is the underside's ending of H. The top's reconstruction and cover were chosen, and weren't tested against others. For this record DFT relaxed all but the 24 held atoms of the slab's 72 (Al₃₀Sb₃₀H₁₂), in a periodic cell of 13.06 by 12.32 Å at 90° (1.61 nm²) that is 25 Å high.", "dft": "Plane-wave PAW DFT in our DFT code, with a cutoff of 510 eV (around which the plane waves fade out), a 2×2 mesh of k-points shifted from Γ by 0.5 and 0.5 of a step, Gaussian smearing of 0.02 eV and a dipole correction. Each gas is one molecule in a box, at the same cutoff. Structures were converged on r²SCAN+rVV10's own forces, to 0.03 eV/Å unless a doubt says otherwise, by our optimiser, in which a learned potential only chooses the next point. Each energy is then a single point with a search for lower electronic states, magnetic ones included. The values in HSE06-D3(BJ), rev-vdW-DF2, RPBE and ωB97M-V are such single points on r²SCAN+rVV10's structures, and not those methods' own minima or saddles. RPBE has no dispersion term, so can put a state that dispersion binds, as it does a large adsorbed molecule, far too high.", "search": "Where a state's sites or forms were searched, that was done with the potential PET-MAD (PET-MAD-S 1.6, learned from r²SCAN without spin), with D3(BJ) added. DFT relaxed the lowest few, and its lowest is given, passing over any that were seen to have split or swapped atoms. A lower form may exist."}, "known_errors": ["This sort of step hasn't been checked against measurements. Where 17 of our saddles' energies from the gas were set against experiments, mostly for small molecules on silicon and metals, r²SCAN+rVV10 was off by 0.38 eV on average (70% of their mean size), and too low in 16. On the same structures the error was 0.30 eV (55%) in rev-vdW-DF2, 0.28 eV (51%) in RPBE.", "On our structures, mostly of non-metals, VASP's single points repeated 133 of r²SCAN+rVV10's barriers to 0.008 eV on average (1% of their mean size), and 159 reaction energies to 0.012 eV (1%). A finer k-mesh moved such values by under 0.01 eV on average (under 1%), and by 0.17 eV at most.", "Energies are electronic ones, extrapolated to no smearing, with no zero-point, thermal or entropy terms and no spin–orbit coupling. They hold for this slab and coverage, and the slab's size wasn't varied for this case."], "doubts": ["Some of these results are doubtful; see the notes after them."], "values": [{"quantity": "adsorption energy", "definition": "The energy with the molecule in the lowest place that was found, less that of the surface and the molecule apart, so it's negative where it binds. No path from the gas was calculated.", "eV": {"r²SCAN+rVV10": -1.36, "HSE06-D3(BJ)": -1.7, "rev-vdW-DF2": -1.27, "RPBE": -0.57, "ωB97M-V": -0.84}, "agreement": "The slab's 4 methods with dispersion agree on the sign, and span 0.86 eV, or 63% of r²SCAN+rVV10's value. RPBE, without dispersion, has the same sign as r²SCAN+rVV10."}], "states": {"about": "All of these are r²SCAN+rVV10's, unless a key names another method. An atom's number is its place in the cell, and a bonded neighbour is any atom within about 1.3 times the sum of the covalent radii, which at a saddle can be a mere contact. Bader's charges are left out where their basins were doubtful, and on a slab with covalent bonds between like atoms, where their signs can mislead. Löwdin's are on another scale, and are too positive by the electrons that their orbitals miss, as their mean shows. A slab's gap and edges are those of the whole thin slab at its k-points, surface states and underside included, so they aren't the material's own. Those points omit Γ, so they can overstate even the slab's gap, and serve only to compare states. Where a molecule has no bound empty level, its LUMO is a state of its box. The dipole is the whole cell's, and is positive where its positive end is on top.", "each": [{"state": "the surface", "formula": "Al₃₀Sb₃₀H₁₂", "forms_relaxed_by_dft": 1, "loewdin_charges_e": {"mean of all atoms": 0.03}, "gap_eV": {"r²SCAN+rVV10": 1.43, "HSE06-D3(BJ)": 1.76}, "band_edges_from_the_vacuum_eV": {"r²SCAN+rVV10": {"highest_filled": -5.35, "lowest_empty": -3.91}, "HSE06-D3(BJ)": {"highest_filled": -5.5, "lowest_empty": -3.75}}, "dipole_e_Å": 0.15}, {"state": "P₂ in the gas", "formula": "P₂", "bonded_neighbours_Å": {"P1": "P2 1.89", "P2": "P1 1.89"}, "loewdin_charges_e": {"P1": 0.09, "P2": 0.09, "mean of all atoms": 0.09}, "homo_lumo_gap_eV": {"r²SCAN+rVV10": 4.07, "HSE06-D3(BJ)": 4.73}}, {"state": "P₂ on the surface", "formula": "Al₃₀Sb₃₀P₂H₁₂", "forms_relaxed_by_dft": 8, "bonded_neighbours_Å": {"P73": "P74 2.13, Sb4 2.61, Al2 2.61", "P74": "P73 2.13, Al1 2.34, Sb13 2.71"}, "bader_charges_e": {"P73": -0.59, "P74": -0.71}, "loewdin_charges_e": {"P73": -0.09, "P74": -0.09, "mean of all atoms": 0.03}, "gap_eV": {"r²SCAN+rVV10": 1.23, "HSE06-D3(BJ)": 1.55}, "band_edges_from_the_vacuum_eV": {"r²SCAN+rVV10": {"highest_filled": -5.22, "lowest_empty": -4.0}, "HSE06-D3(BJ)": {"highest_filled": -5.38, "lowest_empty": -3.83}}, "dipole_e_Å": 0.04, "positions_Å": "Al1 0.01 -0.61 16.05; Al2 3.89 0.05 15.92; Sb4 2.37 4.27 16.03; Sb13 0.03 1.53 13.93; P73 2.45 1.89 17.09; P74 0.40 1.63 16.62"}]}, "notes_on_the_results": {"doubts": ["As DFT relaxed the state “P₂ on the surface”, Al2–P73 formed."]}, "run_times": ["relaxations with the learned potential PET-MAD and D3(BJ) (74 atoms): 82 s on 8 vCPUs (AMD EPYC).", "r²SCAN+rVV10 relaxation in our DFT code, with the learned potential PET-MAD choosing the steps, 9 runs (72 to 74 atoms): 46 to 180 s each on 16 vCPUs (AMD EPYC, Intel Xeon).", "r²SCAN+rVV10 single point in our DFT code, with a search for lower electronic states, 9 runs (72 to 74 atoms): 89 to 358 s each on 16 vCPUs (AMD EPYC, Intel Xeon).", "rev-vdW-DF2 single point in our DFT code, with a search for lower electronic states, 2 runs (72 to 74 atoms): 77 to 131 s each on 16 vCPUs (AMD EPYC, Intel Xeon).", "RPBE single point in our DFT code, with a search for lower electronic states, 2 runs (72 to 74 atoms): 49 to 112 s each on 16 vCPUs (AMD EPYC, Intel Xeon).", "HSE06-D3(BJ) single point in our DFT code, with a search for lower electronic states (72 atoms): 1,553 s on 16 vCPUs (Intel Xeon).", "ωB97M-V single point in our DFT code, with a search for lower electronic states (72 atoms): 5,275 s on 16 vCPUs (Intel Xeon).", "r²SCAN+rVV10 relaxation of a molecule in our DFT code, with the learned potential PET-MAD choosing the steps (2 atoms): 28 s on 8 vCPUs (AMD EPYC).", "r²SCAN+rVV10 single point of a molecule in our DFT code, with a search for lower electronic states (2 atoms): 30 s on 8 vCPUs (AMD EPYC).", "rev-vdW-DF2 single point of a molecule in our DFT code, with a search for lower electronic states (2 atoms): 19 s on 8 vCPUs (AMD EPYC).", "RPBE single point of a molecule in our DFT code, with a search for lower electronic states (2 atoms): 9 s on 8 vCPUs (AMD EPYC).", "HSE06-D3(BJ) single point of a molecule in our DFT code, with a search for lower electronic states (2 atoms): 15 s on 8 vCPUs (AMD EPYC).", "ωB97M-V single point of a molecule in our DFT code, with a search for lower electronic states (2 atoms): 36 s on 8 vCPUs (AMD EPYC).", "HSE06-D3(BJ) single point in our DFT code, with a search for lower electronic states (74 atoms): 20 s on one H100.", "ωB97M-V single point in our DFT code, with a search for lower electronic states (74 atoms): 62 s on one H100."]}